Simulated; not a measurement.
{"formula": "CsPt4O8", "space_group": "R-3m", "property": "magnetic ground state among collinear orders", "method": {"name": "r²SCAN", "program": "dft", "known_error": "On oxides and halides that come out as metals without a U in our tests, it told rightly whether a magnet has a net moment or is an antiferromagnet in 25 of 44, and gave moments to 32 of 38 that have no magnetic order. Its competing phases and elements may have used any of our builds. Put on one zero, their energies agreed within 0.13 meV per atom in nine of ten, but about one magnetic run in fifty ended in another state."}, "notes": ["The moments are spins alone, and a site's is that within a sphere whose radius is about 0.4 of its atom's shortest bond.", "A label such as Pt1 counts that element's sites, in the structure's order.", "The values with spin–orbit coupling rest on a further run, with no atom moved and the spins started along c. All the others leave it out.", "The polarisation is averaged over about 0.1 eV.", "Without a U, r²SCAN can turn an insulating oxide or halide with moments into a metal.", "r²SCAN can give a metal moments that are too large, or that the real one lacks, and can choose the wrong order."], "caution": "Some of these results are doubtful; see the notes after them.", "values": {"magnetic_order": "ferromagnetic", "kind_of_order_is_decided_in_this_method": false, "net_moment_μB_per_formula_unit": 1.0, "magnetisation_T": 0.048, "site_moments_μB": {"Pt1": 0.07, "Pt2": 0.16, "O2": 0.05}, "spin_polarisation_at_fermi_level_percent": 100, "whole_band_gap_of_the_insulating_spin_eV": 2.12, "with_spin_orbit": {"sizes_of_spin_moments_μB": {"Pt": 0.13}, "net_spin_moment_μB_per_formula_unit": 0.98}, "without_it_on_the_same_k_points": {"sizes_of_spin_moments_μB": {"Pt": 0.13}, "net_spin_moment_μB_per_formula_unit": 1.0}, "list_of_orders": [{"order": "parallel spins", "energy_meV_per_magnetic_atom": 0}, {"order": "spins opposed in none of the Pt2–Pt2 pairs at 6.31 Å and all at 7.23 Å", "energy_meV_per_magnetic_atom": 0.2}, {"order": "spins opposed in 2/3 of the Pt2–Pt2 pairs at 6.31 Å (0.2 μB on only 1/3 of the Pt)", "energy_meV_per_magnetic_atom": 16.7}, {"order": "no moments", "energy_meV_per_magnetic_atom": 25}]}, "structure": {"cell": {"a": 6.313, "c": 20.982}, "sites": [["Cs", "3a", 0, 0, 0], ["Pt", "3b", 0, 0, 0.5], ["Pt", "9d", 0.5, 0, 0.5], ["O", "6c", 0, 0, 0.2098], ["O", "18h", 0.1638, 0.8362, 0.5458]], "relaxed_in": "r²SCAN", "starting_structure": "a calculated one from the Alexandria database"}, "ground_state": {"method": "r²SCAN", "program": "dft", "energy_above_hull_meV_per_atom": 37}, "notes_on_the_results": {"notes": ["By their coarse meshes of k-points, the list's energies can be several meV off.", "The magnetic order is undecided, since the lowest states are too close to rank with confidence. One of them has opposed spins and no net moment, and the values are for another.", "This is the lowest state found from eight collinear starts. The list's distances and energies, per magnetic atom, are from rougher runs with fewer k-points, on the structure relaxed from parallel spins. With the full k-points, and relaxed only where that promised a gain, the best other state lies 0.2 meV per magnetic atom higher. The atoms that count as magnetic here are 3/4 of the Pt.", "The ground state's Fermi level lies about 0.1 eV above a gap of about 1.8 eV, with 1 electron between them for every 13 atoms. It is a half-metal, with its gap in the minority spin."]}}